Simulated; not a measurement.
{"formula": "Sc2InSn", "space_group": "P4/mmm", "property": "electric field gradients and quadrupole couplings", "method": {"name": "r²SCAN", "program": "dft", "known_error": "In our tests on 74 crystals, none a known magnet or with a U, 83 quadrupole couplings lay typically 10% from the measured ones, but small ones can be far off, and in four salts with nearly degenerate d orbitals Fe's Mössbauer splittings were mostly 1.6 to 3 times too large."}, "notes": ["The gradients are for atoms at rest. Vzz is the tensor's principal value of largest size. A coupling is the size of eQVzz/h, for the isotope's tabulated quadrupole moment Q (Stone, IAEA, INDC(NDS)-0833, 2021).", "Spin–orbit coupling is left out, which can move the gradients at and beside In and Sn. In our tests it moved some heavy elements' by next to nothing, and Bi's in Bi₂Se₃ by over half.", "The gradients are those of the magnetic state, whose order, uneven filling of the orbitals or slight distortion can give a site a gradient or an asymmetry that the structure's symmetry forbids. Where it makes a site's atoms differ, the largest is given. An NQR line leaves out the hyperfine field of that order, which would split it.", "The remaining notes are on the crystal's structure and ground state.", "r²SCAN can give a metal moments that are too large, or that the real one lacks, and can choose the wrong order."], "caution": "Some of these results are doubtful; see the notes after them.", "values": {"sites": {"Sc": {"Vzz_1e21_V_per_m2": -1.25, "asymmetry": 0.87, "isotope": "45Sc", "quadrupole_coupling_size_MHz": 6.66, "highest_NQR_line_MHz": 1.31}, "In": {"Vzz_1e21_V_per_m2": -17.5, "asymmetry": 0.0, "Vzz_axis": "along c", "isotope": "115In", "quadrupole_coupling_size_MHz": 328, "highest_NQR_line_MHz": 54.6}, "Sn": {"Vzz_1e21_V_per_m2": -16.7, "asymmetry": 0.0}}}, "structure": {"cell": {"a": 4.527, "c": 4.368}, "sites": [["Sc", "2e", 0, 0.5, 0.5], ["In", "1a", 0, 0, 0], ["Sn", "1c", 0.5, 0.5, 0]], "relaxed_in": "r²SCAN", "starting_structure": "a calculated one from the Alexandria database"}, "ground_state": {"method": "r²SCAN", "program": "dft", "energy_above_hull_meV_per_atom": 61, "magnetic_order": "antiferromagnetic", "kind_of_order_is_decided_in_this_method": false}, "notes_on_the_results": {"notes": ["By Löwdin's projections, In's p orbital along the axis of Vzz holds 1.05 electrons, and the two across it 0.73 each on average. These counts move charge from anions to cations, so they compare only between sites with like neighbours, and to about 0.03 electron. In our tests such counts followed large changes of a gradient, but not always those of about 10%.", "At Sc and Sn, a coarser mesh of k-points may change the gradient by up to a quarter, or by 0.04 × 10²¹ V/m² where it is small.", "Where the asymmetry is near 1, Vzz's sign and axis say little.", "The remaining notes are on the crystal's structure and ground state.", "The magnetic order is undecided, since the lowest states are too close to rank with confidence."]}, "run_times": {"this_property": ["r²SCAN single point with electric field gradients, 2 runs (8 atoms, spin-polarised): 21 s (980 k-points) and 29 s (2,250 k-points) on 16 vCPUs (AMD EPYC).", "r²SCAN single point (8 atoms, 1,210 k-points, spin-polarised): 34 s on 16 vCPUs (Intel Xeon).", "Together these used 22 vCPU-minutes."]}}